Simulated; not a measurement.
{"material": "amorphous SiO₂/largely crystalline HfO₂ with an oxide layer of 75% Th and 25% Ba", "family": "dipole layers between amorphous silica and largely crystalline hafnia", "design": {"dopant": "Th", "codopant": "Ba", "share": 25}, "added_cations_1e14_per_cm2": {"Ba": 1.81, "Th": 5.44}, "method": "Learned potentials made this structure. NEP89 quenched the two films, and PET-MAD relaxed them, and then, with every mass set to 25 u, melted the middle of the stack at 5000 K, held it at 3200 K for 4.5 ps, cooled it to 1400 K in 9 ps and then to 100 K, and relaxed it. r²SCAN at 500 eV (PAW, Γ point, dipole correction) then relaxed it for up to 12 steps, towards 0.12 eV/Å. Atoms tagged 0 stayed where the potentials put them, and those tagged 2 moved as one body. The undoped stacks' and crystalline oxides' values were calculated beforehand in the DFT code, with the same PAW files. A threshold shift is the vacuum step of a blank, which is the same stack with a layer of HfO₂, less this stack's.", "check_against_measurements": "This method missed its check: for six elements, differences between mean shifts were 0.32 V off, where 0.25 was allowed and predicting no change gives 0.44. That supports a large change's direction, and not its size. The other quantities are unchecked. No measured shift was compared for Ba. No measured shift was compared for Th.", "limits": "There is no silicon channel, gate metal or fixed charge, and the layer was put at the interface by hand. The potentials have no explicit long-range electrostatics. PET-MAD's energies favour large dipoles more than r²SCAN's do, so it probably exaggerates differences between layers. The slab's free faces can set its gap. The melt's height is fixed by an assumed volume for each oxide, which the added thickness mostly repeats.", "note": "This is one small glass. Its step scatters from glass to glass by 0.6 to 1.2 V, depending on the layer, so only the mean of many is a prediction. A state's shares are as the DFT code divides it among the atoms, and another division would give other shares.", "zero_of_the_shifts": "The blank only adds HfO₂ to HfO₂, which should shift nothing, yet its vacuum step lies 0.26 ± 0.05 V from that of the stack with no layer, for an unknown cause. So the zero of these shifts is unsure by about that much, and those from the blank were mostly more negative than the measured ones.", "threshold_shift_of_all_cells_V": {"mean": -0.793, "standard_error": 0.072, "cells": 128, "mean_from_the_stack_with_no_layer": -0.529}, "r2SCAN": {"vacuum_step_hafnia_less_silica_eV": -1.146, "slab_gap_eV": 3.961, "highest_filled_state_shares": {"O": 0.93, "Si": 0.0, "Hf": 0.02, "Th": 0.04, "Ba": 0.01}, "lowest_empty_state_shares": {"O": 0.42, "Si": 0.0, "Hf": 0.55, "Th": 0.03, "Ba": 0.0}, "threshold_shift_V": -0.645, "largest_force_left_eV_per_angstrom": 0.091, "dopants": {"Ba": {"effective_coordination_number": 5.23, "oxygen_bond_angstrom": 2.695, "share_of_its_oxygens_on_Si": 0.17, "share_of_its_oxygens_on_Hf": 0.75}, "Th": {"effective_coordination_number": 6.01, "oxygen_bond_angstrom": 2.362, "share_of_its_oxygens_on_Si": 0.19, "share_of_its_oxygens_on_Hf": 0.67}}, "Si_O_Si_bridges": 45, "oxygens_on_one_Si": 6, "O_O_bonds": 0}, "structure_from_the_learned_potentials": {"cell_angstrom": [10.5, 10.5, 30.0], "elements": "O O Si O Si O Si O O O O Si O Si O O Si O O O O O O Si O O O O Si O O O Si Si Si O O Si O O Si O Si O O Si Si O O Si O Si Si O Si Si O O O O O O O O O O O Si O O Si Si Hf O O Hf O Hf Hf O O O O O O Hf O Hf O O O O O Hf Hf O Hf Hf O O Hf Hf O O Hf Hf Hf O O Hf O Hf O O O O O O Hf Hf O O O Hf O Hf O O O O O O O O O O O O Hf O O O Hf Hf Th Th O O O Th O O O O O O Th Ba O Ba O O Th O Th O", "tags": "1110001100010010101011111100111101111010010011000101000010111001101101012222221122122222112122221221112112112121112222121212112111211111211211211111111111111111111111", "positions_angstrom": [[7.499, 3.009, 10.604], [3.038, 5.916, 10.12], [10.264, 7.3, 12.65], [10.055, 2.446, 9.149], [4.059, 4.326, 6.199], [10.076, 6.903, 7.99], [2.167, 6.955, 10.984], [7.885, 1.818, 12.972], [9.13, 8.247, 6.112], [6.52, 6.773, 7.954], [8.006, 0.011, 6.044], [4.39, 8.81, 10.752], [5.602, 4.932, 6.133], [1.937, 6.441, 5.891], [1.215, 7.666, 9.904], [5.473, 0.71, 6.781], [7.429, 5.882, 12.208], [7.048, 4.171, 8.185], [8.934, 6.419, 12.399], [9.766, 10.467, 7.897], [9.006, 0.255, 10.339], [3.488, 9.604, 9.646], [3.315, 7.892, 11.63], [3.198, 0.684, 9.588], [4.46, 1.306, 10.411], [10.044, 8.665, 11.769], [3.003, 5.303, 5.353], [2.064, 6.485, 7.516], [7.839, 0.376, 13.734], [7.458, 4.394, 12.925], [1.502, 4.095, 9.315], [5.43, 7.924, 9.904], [3.913, 1.186, 6.625], [8.707, 9.362, 11.14], [7.755, 4.361, 9.712], [2.98, 2.743, 12.181], [1.124, 6.479, 12.123], [9.46, 9.825, 6.407], [7.098, 5.569, 10.604], [7.665, 1.368, 8.238], [1.809, 9.397, 6.148], [7.989, 8.255, 10.132], [6.841, 5.403, 7.13], [6.835, 9.361, 8.157], [7.85, 9.737, 12.516], [0.12, 3.639, 10.015], [6.793, 7.977, 9.012], [0.389, 10.054, 5.623], [3.007, 0.001, 5.916], [4.304, 2.675, 11.226], [3.948, 2.685, 5.906], [3.05, 4.58, 9.214], [1.074, 7.456, 8.351], [0.328, 6.162, 5.586], [9.141, 1.09, 8.913], [9.542, 6.713, 6.464], [1.273, 0.976, 13.122], [3.537, 4.511, 7.679], [4.173, 3.76, 10.05], [5.499, 2.904, 12.29], [9.377, 4.689, 9.853], [3.166, 1.264, 8.071], [1.465, 8.93, 7.711], [0.019, 7.539, 14.209], [5.057, 9.64, 11.926], [2.218, 7.992, 5.386], [0.452, 3.062, 11.508], [7.137, 2.985, 12.198], [8.254, 5.712, 6.35], [1.875, 1.108, 10.447], [6.946, 0.243, 7.287], [1.576, 1.908, 11.862], [9.762, 8.8, 24.21], [2.758, 2.303, 22.641], [8.007, 4.707, 24.637], [8.01, 0.893, 23.121], [9.756, 2.305, 22.638], [4.509, 0.893, 23.125], [2.572, 2.348, 20.334], [9.738, 1.43, 18.705], [2.758, 7.551, 22.625], [1.01, 9.945, 24.642], [7.592, 8.228, 19.563], [8.013, 9.949, 24.642], [9.76, 5.023, 22.822], [6.26, 8.802, 24.214], [6.258, 10.278, 22.832], [1.011, 6.138, 23.105], [6.108, 8.41, 16.055], [5.877, 6.729, 18.239], [4.506, 9.948, 24.647], [0.316, 1.97, 16.099], [9.765, 7.551, 22.622], [2.76, 3.556, 24.223], [6.259, 3.559, 24.218], [8.007, 2.263, 24.594], [0.836, 10.394, 18.985], [9.758, 3.557, 24.22], [9.761, 10.277, 22.826], [8.08, 6.298, 21.064], [6.263, 6.794, 20.332], [7.419, 7.984, 17.403], [4.511, 2.261, 24.598], [2.315, 9.059, 19.273], [4.341, 4.882, 18.735], [1.01, 0.892, 23.12], [9.72, 2.264, 20.52], [0.988, 1.0, 20.927], [1.009, 7.502, 24.58], [9.592, 7.596, 20.439], [1.01, 4.701, 24.638], [0.516, 4.95, 19.392], [2.172, 1.455, 18.579], [0.204, 10.069, 17.09], [6.26, 5.024, 22.817], [8.012, 7.509, 24.576], [6.255, 2.304, 22.638], [2.761, 5.021, 22.824], [2.989, 7.609, 20.435], [8.01, 6.142, 23.103], [0.989, 3.501, 20.771], [4.511, 4.705, 24.638], [0.082, 4.472, 17.47], [2.759, 8.8, 24.212], [4.646, 1.136, 20.969], [9.029, 0.853, 16.784], [1.005, 2.258, 24.595], [4.81, 3.937, 17.089], [3.03, 2.013, 15.817], [3.132, 6.558, 18.665], [6.262, 7.554, 22.624], [3.805, 10.005, 15.395], [10.012, 9.422, 20.118], [10.166, 6.749, 18.733], [7.424, 2.037, 16.402], [1.811, 8.282, 16.315], [4.513, 7.508, 24.576], [8.599, 6.743, 16.488], [6.022, 2.853, 20.606], [2.759, 10.276, 22.829], [9.236, 4.032, 19.794], [4.178, 3.573, 20.34], [4.51, 6.14, 23.103], [1.7, 3.234, 16.837], [0.388, 6.611, 16.222], [5.258, 1.294, 16.438], [4.947, 10.2, 17.924], [1.037, 6.512, 20.881], [7.784, 9.981, 17.632], [6.283, 10.28, 19.741], [6.298, 6.76, 12.913], [2.354, 4.042, 18.692], [6.39, 0.237, 14.484], [6.281, 4.704, 19.723], [6.205, 1.936, 18.884], [4.408, 6.15, 20.976], [5.342, 8.625, 13.886], [7.815, 4.31, 17.53], [4.897, 8.504, 20.252], [4.076, 4.772, 14.382], [9.051, 0.191, 14.795], [4.053, 7.158, 15.026], [1.543, 0.182, 15.212], [7.863, 1.387, 20.976], [3.895, 8.228, 17.042], [1.905, 4.851, 15.687]]}, "structure_after_r2SCAN": {"cell_angstrom": [10.5, 10.5, 30.0], "elements": "O O Si O Si O Si O O O O Si O Si O O Si O O O O O O Si O O O O Si O O O Si Si Si O O Si O O Si O Si O O Si Si O O Si O Si Si O Si Si O O O O O O O O O O O Si O O Si Si Hf O O Hf O Hf Hf O O O O O O Hf O Hf O O O O O Hf Hf O Hf Hf O O Hf Hf O O Hf Hf Hf O O Hf O Hf O O O O O O Hf Hf O O O Hf O Hf O O O O O O O O O O O O Hf O O O Hf Hf Th Th O O O Th O O O O O O Th Ba O Ba O O Th O Th O", "tags": "1110001100010010101011111100111101111010010011000101000010111001101101012222221122122222112122221221112112112121112222121212112111211111211211211111111111111111111111", "positions_angstrom": [[7.524, 2.995, 10.536], [3.081, 5.916, 10.109], [10.292, 7.302, 12.567], [10.055, 2.446, 9.149], [4.059, 4.326, 6.199], [10.076, 6.903, 7.99], [2.199, 6.946, 10.966], [7.964, 1.776, 12.845], [9.13, 8.247, 6.112], [6.52, 6.773, 7.954], [8.006, 0.011, 6.044], [4.381, 8.82, 10.69], [5.602, 4.932, 6.133], [1.937, 6.441, 5.891], [1.249, 7.663, 9.894], [5.473, 0.71, 6.781], [7.475, 5.851, 12.156], [7.048, 4.171, 8.185], [8.98, 6.391, 12.349], [9.766, 10.467, 7.897], [9.011, 0.247, 10.319], [3.469, 9.583, 9.581], [3.33, 7.905, 11.61], [3.198, 0.665, 9.564], [4.476, 1.288, 10.35], [10.078, 8.65, 11.667], [3.003, 5.303, 5.353], [2.064, 6.485, 7.516], [7.861, 0.343, 13.604], [7.51, 4.356, 12.851], [1.528, 4.09, 9.314], [5.424, 7.907, 9.881], [3.913, 1.186, 6.625], [8.727, 9.336, 11.076], [7.785, 4.359, 9.681], [3.005, 2.714, 12.126], [1.142, 6.443, 12.076], [9.46, 9.825, 6.407], [7.124, 5.566, 10.557], [7.665, 1.368, 8.238], [1.809, 9.397, 6.148], [8.01, 8.224, 10.092], [6.841, 5.403, 7.13], [6.835, 9.361, 8.157], [7.838, 9.67, 12.427], [0.138, 3.64, 10.003], [6.793, 7.977, 9.012], [0.389, 10.054, 5.623], [3.007, 0.001, 5.916], [4.338, 2.639, 11.187], [3.948, 2.685, 5.906], [3.077, 4.568, 9.22], [1.074, 7.456, 8.351], [0.328, 6.162, 5.586], [9.141, 1.09, 8.913], [9.542, 6.713, 6.464], [1.281, 0.908, 13.0], [3.537, 4.511, 7.679], [4.218, 3.759, 10.041], [5.543, 2.843, 12.247], [9.403, 4.696, 9.823], [3.166, 1.264, 8.071], [1.465, 8.93, 7.711], [0.064, 7.636, 14.098], [5.052, 9.702, 11.814], [2.218, 7.992, 5.386], [0.47, 3.069, 11.495], [7.18, 2.95, 12.126], [8.254, 5.712, 6.35], [1.872, 1.114, 10.386], [6.946, 0.243, 7.287], [1.589, 1.901, 11.805], [9.747, 8.743, 23.936], [2.743, 2.246, 22.367], [7.992, 4.65, 24.362], [7.995, 0.836, 22.847], [9.741, 2.248, 22.364], [4.494, 0.836, 22.85], [2.574, 2.288, 20.074], [9.771, 1.396, 18.466], [2.743, 7.494, 22.35], [0.995, 9.888, 24.368], [7.608, 8.194, 19.334], [7.998, 9.892, 24.368], [9.745, 4.966, 22.548], [6.245, 8.745, 23.94], [6.243, 10.22, 22.558], [0.996, 6.081, 22.83], [6.156, 8.401, 15.858], [5.928, 6.697, 17.98], [4.491, 9.891, 24.373], [0.354, 1.878, 15.876], [9.75, 7.494, 22.348], [2.745, 3.499, 23.948], [6.244, 3.502, 23.943], [7.992, 2.206, 24.319], [0.838, 10.328, 18.758], [9.743, 3.5, 23.946], [9.746, 10.22, 22.552], [8.074, 6.238, 20.792], [6.261, 6.738, 20.062], [7.478, 7.978, 17.176], [4.496, 2.204, 24.324], [2.315, 9.001, 19.05], [4.325, 4.82, 18.504], [0.995, 0.835, 22.846], [9.716, 2.22, 20.261], [0.985, 0.94, 20.668], [0.994, 7.445, 24.306], [9.588, 7.544, 20.18], [0.995, 4.644, 24.364], [0.507, 4.878, 19.147], [2.178, 1.387, 18.322], [0.171, 9.979, 16.894], [6.245, 4.967, 22.542], [7.997, 7.452, 24.301], [6.24, 2.247, 22.363], [2.746, 4.964, 22.55], [2.964, 7.534, 20.182], [7.995, 6.085, 22.828], [0.982, 3.436, 20.511], [4.496, 4.648, 24.364], [0.082, 4.421, 17.227], [2.744, 8.742, 23.938], [4.636, 1.071, 20.703], [9.047, 0.844, 16.572], [0.99, 2.201, 24.32], [4.861, 3.922, 16.855], [3.078, 1.99, 15.606], [3.106, 6.491, 18.406], [6.247, 7.497, 22.349], [3.85, 9.94, 15.191], [10.008, 9.366, 19.886], [10.203, 6.71, 18.482], [7.491, 2.067, 16.154], [1.873, 8.28, 16.143], [4.498, 7.451, 24.301], [8.655, 6.756, 16.246], [6.04, 2.813, 20.332], [2.744, 10.219, 22.554], [9.221, 3.985, 19.545], [4.184, 3.505, 20.09], [4.495, 6.083, 22.829], [1.709, 3.164, 16.593], [0.452, 6.588, 16.055], [5.307, 1.294, 16.252], [4.942, 10.165, 17.723], [1.029, 6.44, 20.629], [7.779, 9.989, 17.408], [6.252, 10.226, 19.517], [6.337, 6.718, 12.844], [2.362, 3.971, 18.452], [6.404, 0.244, 14.325], [6.275, 4.654, 19.466], [6.191, 1.894, 18.614], [4.397, 6.079, 20.695], [5.36, 8.609, 13.738], [7.81, 4.324, 17.286], [4.88, 8.429, 19.976], [4.112, 4.722, 14.226], [9.078, 0.108, 14.63], [4.113, 7.102, 14.882], [1.578, 0.057, 15.06], [7.84, 1.34, 20.704], [3.951, 8.183, 16.872], [1.925, 4.806, 15.475]]}, "run_times": ["melt and quench of 2 cells with the learned potential PET-MAD, 64 runs (166 atoms): 2,287 to 4,981 s each on 4 vCPUs (AMD EPYC, Intel Xeon).", "r²SCAN relaxation, 128 runs (166 atoms): 161 to 1,592 s each on 16 vCPUs (AMD EPYC, Intel Xeon).", "HSE06 single point, 4 runs (166 atoms): 442 to 631 s each on 16 vCPUs (AMD EPYC)."]}